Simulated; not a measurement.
{"formula": "AgCuHgSnSe4", "space_group": "I-4", "property": "Mössbauer parameters", "of": {"nucleus": "119Sn"}, "method": {"name": "r²SCAN+rVV10", "program": "dft", "known_error": "In our tests its isomer shifts missed 27 measured ones by 0.12 mm/s on average, and its splittings were typically a quarter off, and too large for tin(II)."}, "notes": ["The parameters are for atoms at rest. The splitting has the sign of eQVzz, for the excited nucleus's tabulated quadrupole moment Q of −132 mb (Stone, IAEA, INDC(NDS)-0833, 2021).", "The isomer shift is against CaSnO₃ or SnO₂, from the density at the nucleus by a straight line that is fitted to measured shifts. How well it ranks similar crystals hasn't been tested.", "Spin–orbit coupling is left out, which can move the gradients at and beside Hg and Sn. In our tests it moved some heavy elements' by next to nothing, and Bi's in Bi₂Se₃ by over half.", "The remaining notes are on the crystal's structure and ground state.", "r²SCAN+rVV10 puts Cu's and Ag's filled d levels too high, so such a compound's gap is typically 0.6 to 1.1 eV too narrow, and can close."], "values": {"sites": {"Sn": {"isomer_shift_mm_per_s": 1.84, "quadrupole_splitting_mm_per_s": -0.15, "Vzz_1e21_V_per_m2": 1.8, "asymmetry": 0, "Vzz_axis": "along c"}}}, "structure": {"cell": {"a": 5.82, "c": 12.243}, "sites": [["Ag", "2a", 0, 0, 0], ["Cu", "2c", 0, 0.5, 0.25], ["Hg", "2b", 0, 0, 0.5], ["Sn", "2d", 0, 0.5, 0.75], ["Se", "8g", 0.2334, 0.2587, 0.1349]], "relaxed_in": "r²SCAN+rVV10", "starting_structure": "a calculated one from the Open Quantum Materials Database"}, "ground_state": {"method": "r²SCAN+rVV10", "program": "dft", "energy_above_hull_meV_per_atom": 23, "magnetic_order": "none"}, "notes_on_the_results": {"notes": ["By Löwdin's projections, Sn's valence shell holds 1.33 s and 2.00 p electrons, of which the p orbital along the axis of Vzz holds 0.66 electrons, and the two across it 0.67 each on average. These counts move charge from anions to cations, so they compare only between sites with like neighbours, and to about 0.03 electron. So small an imbalance says little about the gradient. In a few test crystals an s electron was worth about +3.6 mm/s of shift, and a p electron −0.4."]}, "run_times": {"this_property": ["r²SCAN+rVV10 single point with electric field gradients, 2 runs (8 atoms): 21 s (972 k-points) and 38 s (2,000 k-points) on 16 vCPUs (AMD EPYC).", "r²SCAN+rVV10 single point (8 atoms, 432 k-points): 20 s on 16 vCPUs (AMD EPYC).", "Together these used 21 vCPU-minutes."]}}